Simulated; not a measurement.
{"formula": "Sr2NiPt4Sb3", "space_group": "P-4m2", "property": "Bader charges", "method": {"name": "r²SCAN, with Bader's analysis of the density", "program": "our DFT code", "known_error": "In our tests on over 100 crystals, our DFT code's and VASP's mean charges of an element differed by 0.01 e in the median, and by about 0.3 e at most, in perchlorates, where our DFT code's match a calculation with all the electrons."}, "notes": ["Sites are numbered by element in the order of the structure's list, and are given only where an element's atoms differ by 0.05 e or more.", "A Bader charge is not an oxidation state: in a salt it's usually smaller, and in an alloy it also counts how the atoms share the space.", "Our own script averages the atoms' charges, and gives any maximum of the density on a bond between two like atoms of a non-metal or metalloid to those atoms.", "Electrons between the atoms, as in an electride, count as an atom's unless the density has a maximum there.", "The values leave out spin–orbit coupling.", "The remaining notes are on the crystal's structure and ground state.", "r²SCAN can give a metal moments that are too large, or that the real one lacks, and can choose the wrong order."], "caution": "The crystal's structure or ground state is in some doubt; see the notes after the results.", "values": {"mean_charges_e": {"Sr": 1.44, "Ni": 0.21, "Pt": -1.04, "Sb": 0.36}, "charges_of_unlike_sites_e": {"Pt1": -0.88, "Pt2": -0.89, "Pt3": -1.2}, "mean_basin_volumes_Å3": {"Sr": 18.6, "Ni": 15.0, "Pt": 25.3, "Sb": 22.2}}, "structure": {"cell": {"a": 4.593, "c": 10.422}, "sites": [["Sr", "2g", 0, 0.5, 0.245], ["Ni", "1a", 0, 0, 0], ["Pt", "1c", 0.5, 0.5, 0.5], ["Pt", "1d", 0, 0, 0.5], ["Pt", "2g", 0, 0.5, 0.883], ["Sb", "1b", 0.5, 0.5, 0], ["Sb", "2g", 0, 0.5, 0.6321]], "relaxed_in": "r²SCAN", "starting_structure": "a calculated one from the Alexandria database"}, "ground_state": {"method": "r²SCAN", "program": "our DFT code", "energy_above_hull_meV_per_atom": 37, "magnetic_order": "ferromagnetic", "kind_of_order_is_decided_in_this_method": false}, "notes_on_the_results": {"notes": ["The remaining notes are on the crystal's structure and ground state.", "The magnetic order is undecided, since the lowest states are too close to rank with confidence.", "A distortion to a lower symmetry shifts atoms by up to 0.04 Å, which is averaged out in the structure that is given."]}, "run_times": {"this_property": ["Our DFT code, r²SCAN single point with Bader charges (20 atoms, 256 k-points, spin-polarised): 4.9 min on 16 vCPUs (AMD EPYC)."]}}